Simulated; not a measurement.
{"formula": "Y2Ni15Ga2", "space_group": "R-3m", "property": "plasma frequency and Fermi velocity", "method": {"name": "r²SCAN", "program": "The DFT code and BoltzTraP2 26.3.1", "known_error": "In our tests on 28 metals, its plasma frequencies missed the measured ones by 13% in the median and were mostly too high, most of all in the magnets Fe and FeSn, at 1.7 and 2.6 times the measured."}, "notes": ["BoltzTraP2 interpolated the bands from 5253 irreducible k-points. The sums over the Fermi surface are at 300 K, without spin–orbit coupling. The plasma frequency is Drude's, unscreened. All electrons are taken to have one mean free path λ, which isn't calculated. Correlations that make electrons heavier are left out.", "These are the figures of the magnetic order that is given, and can change much with that order.", "The remaining notes are on the crystal's structure and ground state.", "r²SCAN can give a metal moments that are too large, or that the real one lacks, and can choose the wrong order."], "values": {"plasma_frequency_eV": 3.04, "rms_fermi_velocity_1e5_m_per_s": 2.26, "resistivity_times_mean_free_path_1e-16_ohm_m2": 15.3, "lowest_plasma_frequency_eV": 2.85, "highest_plasma_frequency_eV": 3.39, "resistivity_times_mean_free_path_along_best_axis_1e-16_ohm_m2": 12.1, "resistivity_times_mean_free_path_along_worst_axis_1e-16_ohm_m2": 17.6, "spin_polarisation_of_current_percent": 50}, "structure": {"cell": {"a": 8.261, "c": 12.124}, "sites": [["Y", "6c", 0, 0, 0.3493], ["Ni", "9d", 0.5, 0, 0.5], ["Ni", "18f", 0.2966, 0, 0], ["Ni", "18h", 0.1658, 0.8342, 0.1785], ["Ga", "6c", 0, 0, 0.1034]], "relaxed_in": "r²SCAN", "starting_structure": "a calculated one from the Alexandria database"}, "ground_state": {"method": "r²SCAN", "program": "dft", "energy_above_hull_meV_per_atom": 64, "magnetic_order": "ferromagnetic"}, "notes_on_the_results": {"notes": ["The plasma frequency is 2.85 eV in the ab plane and 3.39 along c, with a root mean square of 3.04.", "The resistivity times λ is 17.6 × 10⁻¹⁶ Ω m² in the ab plane and 12.1 along c, with a harmonic mean of 15.3.", "The mean plasma frequency is 2.64 eV for the majority spin and 1.52 eV for the minority spin, which add in squares. In these sums the two spins have 0.23 and 0.64 states per eV and atom, with root-mean-square velocities of 3.82 and 1.31 × 10⁵ m/s. With one relaxation time, the current's spin polarisation is 50%, in favour of the majority spin."]}, "run_times": {"this_property": ["r²SCAN single point with band energies, 46 runs (19 atoms, 400 k-points, spin-polarised): from 44 s (bands at 145 k-points) to 4.7 min (bands at 263 k-points) on 16 vCPUs (Intel Xeon), summing to 84 min.", "BoltzTraP2, band interpolation and Boltzmann transport, 5 runs (19 atoms): from 5 s (24 bands, 50 irreducible k-points) to 39 s (24 bands, 2,128 irreducible k-points) on 4 vCPUs (AMD EPYC), summing to 66 s.", "BoltzTraP2, band interpolation and Boltzmann transport (19 atoms, 24 bands, 5,253 irreducible k-points): 2.0 min on 32 vCPUs (Intel Xeon).", "Together these used 23 vCPU-hours."]}}